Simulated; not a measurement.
{"formula": "Ti2IrPdCu2In2", "space_group": "P-4m2", "property": "plasma frequency and Fermi velocity", "method": {"name": "r²SCAN", "program": "The DFT code and BoltzTraP2 26.3.1", "known_error": "In our tests on 28 metals, its plasma frequencies missed the measured ones by 13% in the median and were mostly too high, most of all in the magnets Fe and FeSn, at 1.7 and 2.6 times the measured."}, "notes": ["BoltzTraP2 interpolated the bands from 396 irreducible k-points. The sums over the Fermi surface are at 300 K, without spin–orbit coupling. The plasma frequency is Drude's, unscreened. All electrons are taken to have one mean free path λ, which isn't calculated. Correlations that make electrons heavier are left out."], "values": {"plasma_frequency_eV": 3.01, "rms_fermi_velocity_1e5_m_per_s": 3.1, "resistivity_times_mean_free_path_1e-16_ohm_m2": 17.4, "lowest_plasma_frequency_eV": 2.97, "highest_plasma_frequency_eV": 3.03, "resistivity_times_mean_free_path_along_best_axis_1e-16_ohm_m2": 17.2, "resistivity_times_mean_free_path_along_worst_axis_1e-16_ohm_m2": 17.8}, "structure": {"cell": {"a": 4.435, "c": 6.35}, "sites": [["Ti", "2g", 0, 0.5, 0.2355], ["Ir", "1a", 0, 0, 0], ["Pd", "1c", 0.5, 0.5, 0.5], ["Cu", "1b", 0.5, 0.5, 0], ["Cu", "1d", 0, 0, 0.5], ["In", "2g", 0, 0.5, 0.7427]], "relaxed_in": "r²SCAN", "starting_structure": "a calculated one from the Open Quantum Materials Database"}, "ground_state": {"method": "r²SCAN", "program": "dft", "energy_above_hull_meV_per_atom": 73, "magnetic_order": "none"}, "notes_on_the_results": {"notes": ["The plasma frequency is 3.03 eV in the ab plane and 2.97 along c, with a root mean square of 3.01. On their own k-mesh, these sums have 0.56 states per eV and atom at the Fermi level.", "The resistivity times λ is 17.2 × 10⁻¹⁶ Ω m² in the ab plane and 17.8 along c, with a harmonic mean of 17.4."]}, "run_times": {"this_property": ["r²SCAN single point with band energies, 2 runs (8 atoms, 384 k-points): 22 s (bands at 72 k-points) and 32 s (bands at 168 k-points) on 4 vCPUs (AMD EPYC).", "r²SCAN single point with band energies, 3 runs (8 atoms, 384 k-points): from 8 s (bands at 396 k-points) to 32 s (bands at 320 k-points) on 16 vCPUs, summing to 57 s.", "BoltzTraP2, band interpolation and Boltzmann transport, 3 runs (8 atoms, 6 bands): from 3 s (72 irreducible k-points) to 4 s (396 irreducible k-points) on 4 vCPUs (Intel Xeon), summing to 11 s.", "Together these used 20 vCPU-minutes."]}}